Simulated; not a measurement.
{"formula": "ZrTaP", "space_group": "Pnma", "property": "electric field gradients and quadrupole couplings", "method": {"name": "r²SCAN", "program": "dft", "known_error": "In our tests on 74 crystals, 83 quadrupole couplings of various elements lay typically 10% from the measured ones, and within 25% four times in five, though small ones can be far off."}, "notes": ["The gradients are for atoms at rest. Vzz is the tensor's principal value of largest size. A coupling is the size of eQVzz/h, for the isotope's tabulated quadrupole moment Q (Stone, IAEA, INDC(NDS)-0833, 2021).", "Spin–orbit coupling is left out, which can move the gradients at and beside Ta. In our tests it moved some heavy elements' by next to nothing, and Bi's in Bi₂Se₃ by over half."], "caution": "Some of these results are doubtful; see the notes after them.", "structure": {"cell": {"a": 6.886, "b": 3.562, "c": 8.295}, "sites": [["Zr", "4c", 0.0324, 0.25, 0.1687], ["Ta", "4c", 0.1396, 0.25, 0.5597], ["P", "4c", 0.2634, 0.25, 0.8568]], "relaxed_in": "r²SCAN", "starting_structure": "a calculated one, made by putting other elements into a structure from the Materials Project or the Crystallography Open Database and relaxing it with the learned potential PET-OMat"}, "values": {"sites": {"Zr": {"Vzz_1e21_V_per_m2": 1.31, "asymmetry": 0.96, "isotope": "91Zr", "quadrupole_coupling_size_MHz": 5.56, "highest_NQR_line_MHz": 1.48}, "Ta": {"Vzz_1e21_V_per_m2": -12.3, "asymmetry": 0.15, "Vzz_axis": "at 84° to its shortest bond (to P)", "isotope": "181Ta", "quadrupole_coupling_size_MHz": 941, "highest_NQR_line_MHz": 201}, "P": {"Vzz_1e21_V_per_m2": 1.83, "asymmetry": 0.71}}}, "ground_state": {"method": "r²SCAN", "program": "dft", "energy_above_hull_meV_per_atom": 0, "magnetic_order": "none"}, "notes_on_the_results": {"notes": ["Among the atoms of Ta, Vzz lies along 2 different directions.", "By Löwdin's projections, Ta's d orbitals hold 4.26 electrons, and dxy + dx²−y² − (dxz + dyz)/2 − dz² is −0.11, with z along the axis of Vzz. These counts move charge from anions to cations, so they compare only between sites with like neighbours, and to about 0.03 electron. A positive imbalance makes Vzz more positive, but uneven p orbitals, which aren't counted, often outweigh it.", "At Zr and P, a coarser mesh of k-points may change the gradient by up to a quarter, or by 0.04 × 10²¹ V/m² where it is small.", "Where the asymmetry is near 1, Vzz's sign and axis say little."]}, "run_times": {"this_property": ["r²SCAN single point with electric field gradients (12 atoms, 910 k-points): 10 s on 16 vCPUs (AMD EPYC).", "r²SCAN single point with electric field gradients (12 atoms, 420 k-points): 28 s on 4 vCPUs (AMD EPYC).", "r²SCAN single point (12 atoms, 420 k-points): 41 s on 4 vCPUs (AMD EPYC).", "Together these used 7.3 vCPU-minutes."]}}